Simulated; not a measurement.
{"formula": "Cu2MgGeTe4", "space_group": "I-42m", "property": "point defect", "of": {"defect": "Cr on Mg's site"}, "method": {"name": "HSE06 supercell at one k-point, with the atoms held where r²SCAN+rVV10 left them after a search in PBEsol, and corrected for its size", "program": "VASP 6.6.1, with our DFT code for the band gap and the permittivities, our DFT code for the step to the valence-band top, and pydefect 0.10.1 for the correction", "known_error": "Twelve levels of V to Ni in five semiconductors, none an oxide or halide, lay 0.2 eV too near the valence band on average and up to 0.75. Any check of this hybrid's levels against measurement, here or in the notes, used r²SCAN's step from the supercell's highest filled level to the valence-band top. None was repeated with the hybrid's own step, which is used here. That step is calculated in our DFT code, and is taken to be the same in VASP."}, "notes": ["Where Cr has a partly filled d or f shell, its levels are less sure, since its structures and spins come from semilocal functionals, and a hybrid too can misplace such a shell.", "Only the nearest neighbours are listed, so longer bonds may be left out.", "The remaining notes are on the crystal's structure and ground state.", "The ground state's two gaps alone don't show whether spin–orbit coupling has inverted the bands.", "r²SCAN+rVV10 puts Cu's and Ag's filled d levels too high, so such a compound's gap is typically 0.6 to 1.1 eV too narrow, and can close.", "With spin–orbit coupling a gap in r²SCAN+rVV10 is usually too narrow, unless the bands are inverted, so it needn't be nearer the real one than the gap without."], "caution": "Some of these results are doubtful; see the notes after them.", "structure": {"cell": {"a": 6.142, "c": 11.887}, "sites": [["Cu", "4d", 0, 0.5, 0.25], ["Mg", "2a", 0, 0, 0], ["Ge", "2b", 0, 0, 0.5], ["Te", "8i", 0.2379, 0.2379, 0.3636]], "relaxed_in": "r²SCAN+rVV10", "starting_structure": "a calculated one from the Alexandria database"}, "values": {"host_band_gap_eV": 0.88, "stable_charges": null, "transition_levels": [{"charges": "+1/0", "above_valence_band_eV": null, "below_conduction_band_eV": null}, {"charges": "0/-1", "above_valence_band_eV": 0.58, "below_conduction_band_eV": 0.3}]}, "ground_state": {"method": "r²SCAN+rVV10", "program": "our DFT code", "energy_above_hull_meV_per_atom": 31, "magnetic_order": "none"}, "notes_on_the_results": {"notes": ["Charges from +4 to −4 were calculated, in a supercell of 48 atoms whose images lie 11.4 Å apart. There, at one mean-value k-point, away from Γ, VASP relaxed 49 defect structures with PBEsol, and then, with r²SCAN+rVV10, the best at each charge that the defect held. A relaxation stops, often at its first step in the second functional, once it is predicted to gain under 4 meV more in the first or 8 meV in the second, and that gain is counted. One that runs out of steps may have up to 50 meV left. The size correction (after Kumagai and Oba) uses a static permittivity of 11.1 to 12.3 by axis, from our DFT code's perturbation theory with r²SCAN. That functional gives this crystal a direct gap of only 0.43 eV, so the permittivity is a rough one, from a coarse k-mesh that avoids the points of high symmetry.", "VASP then ran HSE06 on six of the defect's structures and on the perfect cell, with the atoms held. Those are the states that were stable in r²SCAN or might become so, with any other spin that lay lowest in PBEsol but that neither of the two could hold, and the hybrid hasn't tested any other charge. The valence-band top is the perfect cell's highest level, moved by HSE06's own step from its k-point to the true top, and the gap of 0.9 eV is HSE06's by our DFT code. These values leave out spin–orbit coupling, which narrows the ground state's gap by 0.15 eV. The step from the perfect cell's highest filled level to the valence-band top is 0.20 eV, by two HSE06 runs in our DFT code on r²SCAN+rVV10's structures: the perfect supercell at its one k-point, and the crystal's own cell on a k-mesh. Having only one k-point shifts that level, usually downwards through the exact exchange, and counting the step from it cancels that error.", "A carrier is widely spread in the hybrid. In so small a cell its exchange with itself and the size correction then make its level too deep, so that isn't settled.", "As the Fermi level rises through the gap, the defect's charge seems to go from +1 to 0, then −1. (+1/0) isn't settled, and came out 0.03 eV above the valence-band top and 0.85 eV below the conduction-band bottom. (0/−1) lies 0.58 eV above the valence-band top and 0.30 eV below the conduction-band bottom.", "Counting from the valence-band top, the study from r²SCAN+rVV10's energies, in the same gap, has (+1/0) at 0.33 eV; (0/−1) at 0.71 eV. Not all of that study's levels are settled.", "At a charge of +1, with three unpaired electrons and 77% of the atoms' spin on one Cr, it has 4 Te at 2.71 Å, where Mg had 4 Te at 2.79 Å. At a charge of 0, with four unpaired electrons and 91% of the atoms' spin on one Cr, it has 4 Te at 2.72 Å, where Mg had 4 Te at 2.79 Å. At a charge of −1, with five unpaired electrons and 90% of the atoms' spin on one Cr, it has 4 Te at 2.72 Å, where Mg had 4 Te at 2.79 Å.", "In HSE06 some of the charge is in a band at a charge of −2, so that state is left out.", "At a charge of +1 a carrier has a wide orbital, which in so small a cell gains up to 0.10 eV too much by exchange with itself, so it may be bound that much less."]}, "run_times": {"this_property": ["Our DFT code, r²SCAN single point, 2 runs (8 atoms): 12 s (75 k-points) and 17 s (200 k-points) on 4 vCPUs (Intel Xeon 6975P-C).", "Our DFT code, r²SCAN single point with band energies, 3 runs (8 atoms): from 18 s (75 k-points, bands at 4 k-points) to 72 s (5×5×5 k-mesh, bands at 70 k-points) on 4 vCPUs, summing to 1.9 min.", "Our DFT code, HSE06 single point with band energies (8 atoms, 75 k-points, bands at 2 k-points): 58 s on 16 vCPUs (AMD EPYC).", "Our DFT code, HSE06 single point (8 atoms, 75 k-points): 30 s on 16 vCPUs (AMD EPYC).", "Our DFT code, r²SCAN DFPT permittivity and Born charges with their ground state (8 atoms, 32 k-points): 7.1 min on 4 vCPUs (Intel Xeon 6975P-C).", "Our DFT code, r²SCAN DFPT Γ-point phonons with their ground state (8 atoms, 32 k-points): 16 min on 4 vCPUs (AMD EPYC 9R45).", "pydefect, finite-size charge corrections, 56 runs: 2 to 3 s each on 4 vCPUs (AMD EPYC), summing to 2.0 min.", "Our DFT code, HSE06 single point of the perfect supercell for the step to the valence-band top (48 atoms, 1 k-point): 77 s on 16 vCPUs (Intel Xeon).", "Our DFT code, HSE06 single point with band edges for the step to the valence-band top (8 atoms, 125 k-points): 2.6 min on 16 vCPUs (Intel Xeon).", "Its runs, timed or not, include those on the perfect crystal, and the semilocal search for the defect's structures."]}}